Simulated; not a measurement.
{"formula": "CdGa2S4", "space_group": "I-4", "property": "relaxed structure and ground state", "method": {"name": "LDA", "program": "dft", "in_general": "The crystal is relaxed with density functional theory in a plane-wave PAW code, using LDA, the local density approximation, with spin. DFT starts from a learned potential's guess (PET-MAD or PET-OMat) where that lies near the starting structure, and from the starting structure too where the guess goes far. A few collinear magnetic orders are tried wherever a moment survives, and the relaxation keeps the starting symmetry unless such an order lowers it. All this is at 0 K, for perfectly ordered crystals, without zero-point energy, spin–orbit coupling, a Hubbard U or long-range dispersion forces.", "caveats": ["Its PAW files were made for PBE, and in tests two programs' LDA formation energies typically differed by 0.01 eV per atom, and by 0.02 in oxides."]}, "structure": {"cell": {"a": 5.433, "c": 10.109}, "sites": [["Cd", "2a", 0, 0, 0], ["Ga", "2b", 0, 0, 0.5], ["Ga", "2c", 0, 0.5, 0.25], ["S", "8g", 0.2266, 0.2377, 0.6384]], "relaxed_in": "LDA", "starting_structure": "a measured one from the Crystallography Open Database", "before_relaxation": {"space_group": "I-4", "cell": {"a": 5.576, "c": 10.074}, "sites": [["Cd", "2a", 0, 0, 0], ["Ga", "2b", 0, 0, 0.5], ["Ga", "2c", 0, 0.5, 0.25], ["S", "8g", 0.23, 0.24, 0.64]]}}, "values": {"volume_Å3_per_atom": 21.31, "density_g_per_cm3": 4.23, "formation_energy_eV_per_atom": -0.711, "band_gap_eV": 2.15, "least_direct_gap_eV": 2.15, "magnetic_order": "none"}, "measured": ["Measured at an unlisted temperature: a = 5.576 Å and c = 10.074 Å (Hahn et al., Zeitschrift für anorganische und allgemeine Chemie 279, 241, 1955; COD 1537372). The relaxed volume is 4.7% smaller. In the measured cell, the relaxed fractional coordinates put every atom within 0.03 Å of its measured place."], "notes_on_the_results": {"notes": ["Relaxed CdGa₂S₄: space group I-4, 7 atoms in the primitive cell, 21.31 Å³ per atom, 4.23 g/cm³", "Neighbours: Cd has 4 S at 2.49 Å [CdS₄ tetrahedron]. Ga1 has 4 S at 2.27 Å [GaS₄ tetrahedron, angles 104 to 112°]. Ga2 has 4 S at 2.27 Å [GaS₄ tetrahedron, angles 104 to 120°]. S has 2 Ga at 2.27 Å and 1 Cd at 2.49 Å. The shortest Cd–Ga distance is 3.71 Å and Ga–Ga 3.71 Å.", "Formation energy: −0.711 eV per atom, from hcp Cd (space group P6_3/mmc), α-Ga (space group Cmce) and orthorhombic S₈ (space group Fddd).", "Magnetism: no moments survive from a start with parallel spins.", "Band gap (LDA): 2.15 eV, direct, at Γ."]}, "run_times": {"this_calculation": ["LDA single point, 2 runs (7 atoms): 6 s (4×4×4 k-mesh, spin-polarised) and 10 s (245 k-points) on 4 vCPUs (AMD EPYC).", "LDA relaxation (7 atoms, 4×4×4 k-mesh, 5 steps): 8 s on 4 vCPUs (AMD EPYC).", "LDA single point with band energies, 2 runs (7 atoms, 75 k-points): 5 s (bands at 18 k-points) and 8 s (bands at 80 k-points) on 4 vCPUs (AMD EPYC).", "Together these used 2.5 vCPU-minutes."]}}